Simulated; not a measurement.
{"material": "amorphous SiO₂/largely crystalline HfO₂ with an oxide layer of 75% Ce and 25% Tc", "family": "dipole layers between amorphous silica and largely crystalline hafnia", "design": {"dopant": "Ce", "codopant": "Tc", "share": 25}, "added_cations_1e14_per_cm2": {"Ce": 5.44, "Tc": 1.81}, "method": "Learned potentials made this structure. NEP89 quenched the two films, and PET-MAD relaxed them, and then, with every mass set to 25 u, melted the middle of the stack at 5000 K, held it at 3200 K for 4.5 ps, cooled it to 1400 K in 9 ps and then to 100 K, and relaxed it. r²SCAN at 500 eV (PAW, Γ point, dipole correction) then relaxed it for up to 12 steps, towards 0.12 eV/Å. Atoms tagged 0 stayed where the potentials put them, and those tagged 2 moved as one body. The undoped stacks' and crystalline oxides' values were calculated beforehand in the DFT code, with the same PAW files. A threshold shift is the vacuum step of a blank, which is the same stack with a layer of HfO₂, less this stack's. In trials with Tc alone, no chain of bonds joined the silica to the hafnia in 8 of 11 cells. The shift of such a cell is that of two separate faces with the oxide between them, and not of a bonded gate stack.", "check_against_measurements": "This method missed its check: for six elements, differences between mean shifts were 0.32 V off, where 0.25 was allowed and predicting no change gives 0.44. That supports a large change's direction, and not its size. The other quantities are unchecked. No measured shift was compared for Ce. No measured shift was compared for Tc.", "limits": "There is no silicon channel, gate metal or fixed charge, and the layer was put at the interface by hand. The potentials have no explicit long-range electrostatics. PET-MAD's energies favour large dipoles more than r²SCAN's do, so it probably exaggerates differences between layers. The slab's free faces can set its gap. The melt's height is fixed by an assumed volume for each oxide, which the added thickness mostly repeats.", "note": "This is one small glass. Its step scatters from glass to glass by 0.6 to 1.2 V, depending on the layer, so only the mean of many is a prediction. A state's shares are as the DFT code divides it among the atoms, and another division would give other shares.", "zero_of_the_shifts": "The blank only adds HfO₂ to HfO₂, which should shift nothing, yet its vacuum step lies 0.26 ± 0.05 V from that of the stack with no layer, for an unknown cause. So the zero of these shifts is unsure by about that much, and those from the blank were mostly more negative than the measured ones.", "threshold_shift_of_all_cells_V": {"mean": -0.52, "standard_error": 0.061, "cells": 114, "mean_from_the_stack_with_no_layer": -0.253}, "r2SCAN": {"vacuum_step_hafnia_less_silica_eV": -1.38, "slab_gap_eV": 0.656, "highest_filled_state_shares": {"Si": 0.0, "O": 0.93, "Hf": 0.05, "Ce": 0.01, "Tc": 0.01}, "lowest_empty_state_shares": {"Si": 0.01, "O": 0.46, "Hf": 0.02, "Ce": 0.01, "Tc": 0.5}, "threshold_shift_V": 0.418, "largest_force_left_eV_per_angstrom": 0.396, "dopants": {"Ce": {"effective_coordination_number": 4.92, "oxygen_bond_angstrom": 2.224, "share_of_its_oxygens_on_Si": 0.5, "share_of_its_oxygens_on_Hf": 0.46}, "Tc": {"effective_coordination_number": 4.11, "oxygen_bond_angstrom": 1.741, "share_of_its_oxygens_on_Si": 0.11, "share_of_its_oxygens_on_Hf": 0.44}}, "Si_O_Si_bridges": 40, "oxygens_on_one_Si": 16, "O_O_bonds": 0}, "structure_from_the_learned_potentials": {"cell_angstrom": [10.5, 10.5, 30.0], "elements": "Si O Si O O Si Si O Si O O O O Si O Si O O O O Si O Si O O Si Si Si O O O O Si O O Si O O O Si O O O Si O Si O O O O O O O Si Si O O O O O O O Si Si Si O Si O O Si O O Hf Hf Hf Hf Hf O O O Hf Hf O Hf Hf O O O O O O Hf O O O O O O Hf Hf O Hf O O O O O O Hf O O O Hf O Hf O Hf Hf O O O O O Hf O Hf O O O O O Hf Hf O Hf Hf O O O O O O O O O O O Ce Ce O Ce O O Ce Ce O O O O Ce O O O O O Tc O O O Tc O", "tags": "111100101001000000000101111000010101001010100010101100110001111111110011222122222111221121121212111112121112121222121121221212121221122121112122111111111111111111111111111", "positions_angstrom": [[7.249, 4.796, 9.044], [2.583, 3.333, 13.27], [8.361, 0.913, 15.533], [4.112, 4.177, 20.812], [0.617, 8.298, 5.674], [5.634, 7.336, 8.354], [5.794, 4.656, 11.564], [6.863, 6.361, 8.804], [10.27, 7.696, 10.904], [8.092, 10.269, 7.75], [0.619, 5.64, 5.809], [4.764, 7.764, 9.655], [3.835, 1.949, 5.183], [0.667, 4.243, 6.639], [4.625, 6.351, 7.528], [8.202, 0.136, 6.155], [4.425, 3.103, 7.425], [7.179, 9.641, 5.344], [0.771, 4.534, 8.238], [8.822, 2.155, 8.384], [4.677, 1.736, 8.263], [6.121, 4.104, 10.03], [8.435, 2.931, 7.017], [2.506, 9.738, 9.825], [7.212, 5.213, 12.137], [3.787, 6.835, 10.589], [4.1, 3.612, 13.894], [1.352, 7.004, 6.27], [7.817, 1.752, 6.032], [5.42, 7.312, 5.182], [9.778, 3.491, 6.317], [10.291, 9.074, 10.02], [3.579, 0.453, 5.826], [2.795, 0.922, 11.98], [2.006, 3.444, 6.207], [1.942, 7.996, 12.91], [9.753, 10.49, 5.675], [1.272, 7.04, 7.903], [2.953, 7.722, 11.653], [5.799, 8.831, 5.748], [1.801, 6.607, 13.735], [2.869, 7.014, 5.721], [8.018, 8.549, 13.842], [7.788, 0.97, 8.798], [6.238, 1.427, 8.587], [0.658, 9.84, 6.171], [8.604, 4.826, 9.959], [2.009, 0.063, 5.617], [0.455, 6.41, 10.227], [0.725, 9.852, 7.78], [8.057, 0.577, 10.342], [6.589, 9.533, 19.188], [3.978, 0.544, 7.404], [3.627, 3.347, 6.029], [0.772, 9.8, 17.73], [1.065, 1.084, 9.861], [5.976, 8.555, 7.341], [4.214, 4.76, 5.43], [7.401, 4.099, 7.54], [0.027, 0.764, 12.748], [0.432, 8.221, 12.278], [3.805, 1.699, 9.651], [8.671, 5.482, 11.479], [1.359, 5.873, 9.01], [2.653, 0.818, 10.39], [4.721, 5.835, 11.411], [0.958, 10.022, 9.339], [8.789, 7.145, 11.262], [4.566, 9.791, 5.265], [4.319, 6.324, 5.925], [4.51, 2.394, 14.89], [2.836, 5.855, 9.663], [6.866, 4.306, 23.286], [9.453, 2.553, 24.385], [4.203, 9.555, 24.378], [7.962, 4.329, 19.659], [9.455, 9.553, 24.382], [8.306, 0.806, 24.81], [5.456, 6.054, 22.802], [2.735, 6.055, 22.997], [1.619, 4.306, 23.289], [0.186, 5.961, 20.708], [1.789, 0.324, 16.928], [5.282, 2.451, 20.595], [9.452, 6.052, 24.384], [5.497, 4.309, 24.761], [2.243, 9.304, 13.8], [6.698, 2.63, 19.083], [0.246, 7.808, 24.751], [0.991, 7.787, 21.184], [9.292, 2.811, 18.954], [1.619, 7.806, 23.281], [0.425, 8.239, 17.394], [8.305, 4.306, 24.813], [5.171, 3.639, 12.645], [0.246, 4.301, 24.759], [1.396, 2.592, 18.924], [6.651, 4.206, 21.175], [4.314, 5.718, 16.642], [7.792, 7.665, 19.242], [5.802, 4.39, 16.774], [6.868, 7.801, 23.283], [7.499, 8.079, 17.397], [2.732, 2.558, 23.001], [1.476, 4.338, 20.985], [2.548, 7.239, 16.412], [6.674, 5.89, 19.224], [0.208, 2.548, 22.803], [0.169, 2.557, 20.624], [7.987, 6.052, 22.991], [3.93, 4.977, 14.759], [5.453, 2.564, 22.801], [6.869, 0.806, 23.283], [2.732, 9.556, 22.989], [0.331, 9.697, 20.74], [5.495, 0.807, 24.75], [2.783, 4.189, 19.217], [3.297, 0.552, 18.547], [8.306, 7.799, 24.81], [6.641, 7.76, 21.078], [7.982, 2.558, 22.996], [3.056, 7.81, 24.808], [0.057, 5.779, 16.161], [4.203, 2.557, 24.387], [1.634, 9.743, 19.146], [1.617, 0.806, 23.283], [10.001, 0.25, 18.14], [3.056, 0.804, 24.808], [5.092, 7.461, 16.529], [0.205, 9.557, 22.797], [5.496, 7.806, 24.754], [5.097, 9.302, 20.623], [5.814, 9.185, 17.154], [3.055, 4.309, 24.818], [4.204, 6.056, 24.387], [5.147, 5.998, 20.587], [5.455, 9.552, 22.794], [4.717, 0.602, 17.105], [7.305, 0.256, 16.636], [8.344, 2.45, 16.164], [0.212, 6.051, 22.804], [4.08, 7.644, 20.856], [0.246, 0.801, 24.757], [7.979, 9.553, 23.001], [1.34, 6.068, 18.985], [4.247, 9.272, 18.652], [6.233, 9.638, 12.192], [8.064, 0.656, 19.362], [8.708, 10.41, 12.264], [9.15, 8.99, 19.952], [0.021, 2.261, 16.995], [9.436, 4.246, 21.048], [5.578, 9.568, 14.981], [5.809, 2.388, 16.695], [0.987, 4.708, 13.896], [6.647, 0.89, 21.146], [4.032, 2.598, 18.709], [2.319, 4.836, 17.148], [1.406, 0.919, 21.214], [1.785, 0.919, 13.857], [9.46, 0.912, 20.885], [5.568, 7.245, 13.485], [0.799, 2.921, 15.15], [9.175, 6.128, 19.394], [7.841, 0.82, 13.99], [1.233, 6.481, 17.182], [4.152, 0.686, 20.452], [9.858, 4.941, 12.438], [9.944, 0.542, 15.586], [6.31, 8.734, 13.655], [4.101, 5.675, 18.753]]}, "structure_after_r2SCAN": {"cell_angstrom": [10.5, 10.5, 30.0], "elements": "Si O Si O O Si Si O Si O O O O Si O Si O O O O Si O Si O O Si Si Si O O O O Si O O Si O O O Si O O O Si O Si O O O O O O O Si Si O O O O O O O Si Si Si O Si O O Si O O Hf Hf Hf Hf Hf O O O Hf Hf O Hf Hf O O O O O O Hf O O O O O O Hf Hf O Hf O O O O O O Hf O O O Hf O Hf O Hf Hf O O O O O Hf O Hf O O O O O Hf Hf O Hf Hf O O O O O O O O O O O Ce Ce O Ce O O Ce Ce O O O O Ce O O O O O Tc O O O Tc O", "tags": "111100101001000000000101111000010101001010100010101100110001111111110011222122222111221121121212111112121112121222121121221212121221122121112122111111111111111111111111111", "positions_angstrom": [[7.234, 4.796, 8.999], [2.526, 3.117, 12.705], [8.152, 0.79, 15.245], [3.982, 3.839, 20.395], [0.617, 8.298, 5.674], [5.634, 7.336, 8.354], [5.797, 4.559, 11.471], [6.863, 6.361, 8.804], [10.243, 7.664, 10.882], [8.092, 10.269, 7.75], [0.619, 5.64, 5.809], [4.778, 7.722, 9.675], [3.835, 1.949, 5.183], [0.667, 4.243, 6.639], [4.625, 6.351, 7.528], [8.202, 0.136, 6.155], [4.425, 3.103, 7.425], [7.179, 9.641, 5.344], [0.771, 4.534, 8.238], [8.822, 2.155, 8.384], [4.677, 1.736, 8.263], [6.098, 4.064, 9.931], [8.435, 2.931, 7.017], [2.528, 9.597, 9.722], [7.224, 5.053, 12.056], [3.806, 6.766, 10.573], [3.941, 3.362, 13.511], [1.352, 7.004, 6.27], [7.817, 1.752, 6.032], [5.42, 7.312, 5.182], [9.778, 3.491, 6.317], [10.252, 9.02, 9.967], [3.579, 0.453, 5.826], [3.029, 0.551, 11.924], [2.006, 3.444, 6.207], [1.909, 7.875, 12.849], [9.753, 10.49, 5.675], [1.272, 7.04, 7.903], [2.979, 7.641, 11.647], [5.799, 8.831, 5.748], [1.585, 6.429, 13.506], [2.869, 7.014, 5.721], [8.229, 8.68, 13.649], [7.788, 0.97, 8.798], [6.238, 1.427, 8.587], [0.658, 9.84, 6.171], [8.61, 4.793, 9.868], [2.009, 0.063, 5.617], [0.479, 6.391, 10.238], [0.725, 9.852, 7.78], [8.121, 0.585, 10.332], [6.421, 9.19, 18.759], [3.978, 0.544, 7.404], [3.627, 3.347, 6.029], [0.591, 9.577, 17.23], [1.132, 0.97, 9.937], [5.976, 8.555, 7.341], [4.214, 4.76, 5.43], [7.401, 4.099, 7.54], [0.264, 0.867, 12.645], [0.448, 8.289, 12.198], [3.812, 1.64, 9.652], [8.665, 5.382, 11.397], [1.367, 5.865, 9.0], [2.738, 0.644, 10.353], [4.709, 5.734, 11.403], [0.967, 9.943, 9.332], [8.805, 7.04, 11.284], [4.566, 9.791, 5.265], [4.319, 6.324, 5.925], [4.111, 2.065, 14.49], [2.846, 5.809, 9.642], [6.736, 3.965, 22.84], [9.323, 2.211, 23.938], [4.073, 9.214, 23.931], [7.835, 4.005, 19.232], [9.325, 9.211, 23.936], [8.176, 0.465, 24.364], [5.327, 5.712, 22.355], [2.605, 5.714, 22.551], [1.489, 3.964, 22.842], [0.006, 5.628, 20.292], [1.63, 0.065, 16.438], [5.179, 2.131, 20.183], [9.322, 5.71, 23.938], [5.367, 3.967, 24.315], [2.292, 9.058, 13.862], [6.577, 2.308, 18.635], [0.117, 7.466, 24.304], [0.842, 7.449, 20.742], [9.218, 2.529, 18.554], [1.49, 7.465, 22.835], [0.24, 8.013, 16.801], [8.175, 3.964, 24.366], [5.199, 3.458, 12.491], [0.116, 3.96, 24.312], [1.344, 2.148, 18.522], [6.522, 3.874, 20.732], [4.086, 5.468, 16.279], [7.629, 7.338, 18.763], [5.54, 4.11, 16.288], [6.738, 7.459, 22.836], [7.323, 7.814, 16.93], [2.602, 2.216, 22.555], [1.323, 4.041, 20.454], [2.357, 6.835, 15.971], [6.525, 5.553, 18.771], [0.078, 2.206, 22.356], [0.036, 2.195, 20.198], [7.857, 5.71, 22.544], [3.589, 4.683, 14.396], [5.324, 2.222, 22.355], [6.74, 0.464, 22.837], [2.602, 9.215, 22.543], [0.172, 9.347, 20.292], [5.366, 0.466, 24.303], [2.685, 3.809, 18.794], [3.106, 0.27, 18.169], [8.176, 7.457, 24.364], [6.512, 7.425, 20.623], [7.852, 2.216, 22.55], [2.926, 7.468, 24.362], [-0.151, 5.414, 15.845], [4.073, 2.216, 23.941], [1.425, 9.421, 18.638], [1.487, 0.464, 22.837], [9.829, -0.002, 17.654], [2.926, 0.463, 24.362], [4.856, 7.202, 16.159], [0.075, 9.215, 22.351], [5.367, 7.465, 24.308], [4.955, 8.995, 20.206], [5.603, 8.916, 16.74], [2.926, 3.968, 24.372], [4.074, 5.715, 23.94], [5.02, 5.683, 20.173], [5.325, 9.21, 22.348], [4.472, 0.316, 16.672], [7.133, 0.104, 16.372], [8.217, 2.298, 15.926], [0.082, 5.71, 22.358], [3.956, 7.327, 20.429], [0.116, 0.459, 24.31], [7.849, 9.212, 22.554], [1.133, 6.038, 18.546], [4.048, 8.999, 18.264], [6.255, 9.323, 11.868], [7.904, 0.326, 18.874], [8.972, 10.582, 12.247], [9.03, 8.644, 19.416], [-0.104, 2.057, 16.601], [9.287, 3.923, 20.646], [5.571, 9.356, 14.635], [5.6, 2.109, 16.339], [1.041, 4.43, 13.566], [6.513, 0.556, 20.693], [3.946, 2.304, 18.26], [2.073, 4.551, 16.846], [1.279, 0.554, 20.754], [2.126, 0.722, 13.821], [9.329, 0.558, 20.413], [6.019, 6.976, 13.379], [0.969, 2.632, 14.889], [9.029, 5.79, 18.936], [7.551, 0.85, 13.738], [0.978, 6.276, 16.801], [4.011, 0.403, 20.034], [9.829, 4.727, 12.297], [9.702, 0.355, 15.153], [6.508, 8.58, 13.372], [3.925, 5.371, 18.361]]}, "run_times": ["melt and quench of 2 cells with the learned potential PET-MAD, 64 runs (171 atoms): 2,659 to 7,281 s each on 4 vCPUs (AMD EPYC, Intel Xeon).", "r²SCAN relaxation, 127 runs (171 atoms): 703 to 15,956 s each on 16 vCPUs (AMD EPYC, Intel Xeon).", "HSE06 single point, 4 runs (171 atoms): 905 to 3,491 s each on 16 vCPUs (AMD EPYC, Intel Xeon).", "r²SCAN relaxation, with no result as it passed its time limit: 21,604 s on 16 vCPUs (AMD EPYC)."]}